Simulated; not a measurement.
{"material": "amorphous Si₅₀B₂₂Na₁₈Al₁₀ oxide", "nominal_atomic_percent": {"Al": 3.89, "B": 8.56, "Na": 7.0, "O": 61.09, "Si": 19.46}, "how_its_cells_were_made": "The learned potential PET-MAD-S 1.6 cooled 6 melts of about 103 atoms (starting temperature 4100 to 4500 K) at 110 to 120 K/ps, with its pressure corrected to DFT's, to 45% of their starting temperature, and then to 300 K in a few ps. VASP, in r²SCAN+rVV10 without spin, then relaxed each glass's atoms and volume at 0 K. Springs kept the hot anions from pairing. So fast a quench leaves more disorder than a real glass has, and the composition may really crystallise or unmix.", "cell": "Number 2 of 6. One cell's values scatter about the glass's.", "atoms_in_the_cell": {"Al": 4, "B": 9, "Na": 7, "O": 63, "Si": 20}, "structure": {"method": "A learned potential's quench, last relaxed in r²SCAN+rVV10 by our DFT code.", "cubic_cell_side_angstrom": 11.505, "positions_angstrom": {"Al": [[4.66, 10.37, 11.35], [4.33, 2.57, 6.25], [5.99, 1.93, 3.8], [0.38, 10.48, 5.82]], "B": [[8.73, 11.18, 8.84], [3.02, 3.07, 8.66], [2.4, 4.09, 4.57], [10.49, 10.37, 3.41], [11.45, 6.33, 1.34], [7.14, 5.72, 5.99], [10.43, 5.93, 8.46], [0.95, 4.31, 8.63], [2.63, 0.36, 5.83]], "Na": [[11.14, 1.65, 7.99], [1.41, 11.33, 0.26], [9.53, 8.33, 10.08], [11.11, 2.72, 1.28], [7.74, 1.48, 6.58], [3.85, 10.57, 7.79], [9.69, 4.24, 6.33]], "O": [[3.08, 9.61, 11.1], [6.56, 3.3, 2.84], [4.63, 4.81, 10.94], [7.67, 3.57, 9.24], [6.05, 8.48, 7.9], [11.11, 6.77, 9.45], [9.07, 5.77, 8.94], [4.13, 0.31, 0.59], [6.19, 6.7, 5.96], [9.22, 10.73, 10.12], [0.08, 10.18, 4.11], [1.6, 5.13, 9.53], [5.33, 10.35, 9.68], [0.52, 6.09, 2.54], [7.87, 5.44, 4.87], [7.24, 8.58, 10.25], [5.86, 2.28, 5.5], [9.2, 0.7, 8.18], [2.11, 1.21, 2.01], [0.11, 7.34, 4.88], [5.74, 9.38, 0.78], [0.27, 5.52, 0.28], [2.02, 10.75, 6.33], [8.61, 11.36, 1.15], [10.43, 6.57, 7.14], [2.74, 8.6, 8.71], [9.99, 9.53, 2.5], [10.83, 0.88, 0.01], [10.56, 7.36, 1.12], [8.71, 4.84, 2.4], [7.67, 10.39, 8.35], [3.91, 2.87, 0.98], [5.73, 2.42, 10.59], [4.1, 3.13, 7.9], [9.09, 7.22, 3.36], [8.26, 1.52, 10.74], [1.66, 3.22, 8.18], [11.27, 9.14, 6.75], [3.38, 3.75, 5.37], [4.11, 6.5, 7.73], [1.59, 5.2, 4.81], [3.64, 0.94, 6.49], [0.01, 1.86, 3.56], [1.5, 7.08, 7.01], [3.12, 2.81, 10.02], [7.59, 3.77, 0.38], [9.35, 2.36, 5.16], [3.95, 8.39, 6.35], [2.14, 0.89, 4.66], [7.43, 4.98, 7.1], [8.89, 2.24, 2.12], [10.42, 5.13, 4.34], [6.43, 5.92, 9.37], [7.17, 0.65, 3.4], [4.33, 7.35, 10.33], [2.06, 3.35, 3.45], [4.5, 1.38, 3.09], [9.73, 0.11, 3.58], [8.2, 8.32, 1.1], [6.27, 6.75, 0.36], [11.15, 4.56, 8.27], [11.1, 0.54, 5.91], [1.73, 7.42, 10.87]], "Si": [[2.93, 7.61, 7.42], [6.55, 9.49, 9.08], [0.79, 6.21, 10.4], [7.31, 2.79, 10.61], [8.47, 0.7, 2.52], [9.34, 0.4, 11.26], [3.77, 1.41, 1.69], [7.85, 3.53, 1.96], [0.34, 5.93, 4.14], [2.99, 8.25, 10.29], [6.79, 8.29, 0.31], [5.4, 6.16, 10.62], [5.21, 7.48, 6.97], [8.98, 5.65, 3.75], [4.37, 3.21, 10.98], [1.64, 1.8, 3.46], [10.43, 1.35, 4.7], [0.02, 7.58, 6.49], [9.45, 8.1, 2.06], [7.64, 5.1, 8.71]]}}, "density": {"method": "The volume that VASP's r²SCAN+rVV10 gave after the learned potential's quench.", "known_error": "It was 4% from the measured density (root mean square) in 45 oxide glasses and dense films.", "g_per_cm3": 2.11}, "thermal_conductivity": {"method": "Calculated by the harmonic theory of Allen and Feldman, in r²SCAN+rVV10 without spin, by our plane-wave PAW DFT code. That relaxed the cell's atoms again at its volume, to 0.003 eV/Å, and found its force constants by perturbation theory, at 500 eV and Γ. They were interpolated to 4×4×4 wavevectors, with the long-ranged forces of the Born charges. A mode's diffusivity sums its couplings to the others by the heat flux, and we gave that sum's delta function a Gaussian's standard deviation of 1.4 meV, which is four spacings of the lower half of the modes. The modes have Bose–Einstein statistics, and the structure is frozen at every temperature. Anharmonicity, the long free paths of sound waves, any electrons' heat and a film's interfaces are left out.", "known_error": "It usually reads low, and it failed its check on films. For about 55 bulk oxide glasses at room temperature, it gave a median 0.8 of the measured value, and 0.65 to 1.1 for eight in ten. About a quarter of those were measured as diffusivities, which we multiplied by our own heat capacities. For 19 oxide and nitride films the median was 0.8 too, but that range was 0.5 to 1.6, and it predicted the changes between one laboratory's films no better than assuming none. In–Zn and In–Ga–Zn oxides read 0.45 to 0.75, and no oxide of Hf or Zr could be checked. Other temperatures are nearly unchecked, and the cold values can be much lower still, as Si₃N₄'s was at 100 K.", "at_300_k_w_per_m_k": 0.7, "along_x_y_and_z_at_300_k_w_per_m_k": [0.767, 0.589, 0.743], "by_temperature_w_per_m_k": {"100 K": 0.371, "150 K": 0.499, "200 K": 0.588, "250 K": 0.652, "300 K": 0.7, "400 K": 0.766, "500 K": 0.808, "600 K": 0.836}}, "dielectric_response": {"method": "Perturbation theory in r²SCAN+rVV10 by our DFT code, on a shifted 2×2×2 mesh, with the ions' part from the harmonic modes at Γ. One soft mode can dominate that part in a cell.", "known_error": "These weren't themselves checked against measurements. In 356 oxide cells both constants were a median 2% above those of a method in VASP, whose static constant erred by about 25% against measured oxides. That one was 1.6 to 1.8 times too high for five of nine films with much La or Zr, and only 0.4 to 0.6 of the four highest measured constants, those of Nb₂O₅, SrTa₂O₆, LaLuO₃ and a bismuth borate.", "electronic_dielectric_constant": 2.11, "static_dielectric_constant": 4.56, "mean_born_charges_e": {"Al": 2.58, "B": 2.16, "Na": 1.09, "O": -1.57, "Si": 3.09}}, "run_times": ["r²SCAN+rVV10 relaxation, perturbation theory with a field and Allen–Feldman sums in our DFT code (103 atoms): 501 s on 16 vCPUs (AMD EPYC)."]}